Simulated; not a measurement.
{"series": "Scattering at TiSi2(010), ending in Si that lies 0.72 Å above the next layer, of Ti, with adsorbed oxygen", "what_changes": "its amount", "about": "These values are gathered from the members' own records, and the series may have further members that aren't given here. A pair of members is compared in the methods that have both. The methods disagree on it if two put it in opposite orders, each by more than any stated margin, and it's otherwise too close to tell if one is within that margin. Signs are counted likewise. A percentage is null where the mean size is within the margin. Agreement between methods doesn't show that they're right.", "quantities": [{"quantity": "drift_lost", "methods_and_checks": ["Plane-wave PAW DFT in the DFT code gave the probabilities with which the face reflects each Bloch state at the Fermi level of a half-infinite crystal into each other one. Boltzmann's equation then gave what that costs a current along the face, with the crystal's own band velocities and one mean free path for all states. Nothing is fitted. Structures were relaxed in r²SCAN (with rVV10 under a sheet), in cells about 1 nm wide, but for steps and ordered layers. A learned potential first relaxed any defects and roughness, and annealed or melted any cover that was laid at random, which may have ordered. All methods share those structures. Faces and their endings were chosen by their geometry, and not by their energies. drift_lost is 0 for a face that keeps every electron's velocity along it, and 1 for a diffuse one, and it passes 1 where electrons are turned back. One minus it is the specularity that gives a thick film the same resistivity under Fuchs' boundary condition on this crystal's own Fermi surface. That isn't the one that the free-electron formula would fit, nor the share that keeps its wavevector. The added resistivity times the thickness is for one such face on a film that is much thicker than the mean free path, and doesn't depend on that path. Both are means over the current's directions in the face, unless one is named. A point defect's cross-section is the rise in drift_lost over the flat bare face's, times the area for each defect. The atoms are frozen. Left out are roughness on scales beyond the cell, any conduction by surface states or by a covering layer itself, collisions while an electron lingers at the face, and a thin film's own quantised bands. This method missed its lab check. The main method differed from 14 measured rises in resistivity of thin single-crystal films, of 6 elemental metals, by a factor of 1.8 on average (all too low), with a guessed roughness or cover and the other face diffuse. In the one magnet it was over fourfold too low. It differed from 12 measured effects of covering or roughening a face by a factor of 2.0 on average, and on differences between one metal's covers did hardly better than predicting none. Nearly all of those measurements are from one laboratory. No compound has a firm check. Earlier calculations of scattering at faces missed too. For adsorbates in eight small cells, a cutoff of 570 eV, a thicker slab and a denser self-consistent mesh each moved drift_lost by at most 1.5%, four times the summed k-points by at most 3% (but one bare face's by 7%), and a deeper and finer relaxation by at most 6%. Cells 1.5 times as wide moved it by at most 3% for four rough faces and by +13% for an oxidised one, and raised four lone adsorbates' cross-sections by 0 to 23%. A smearing of 0.2 eV can itself change a face's reflections. Quantum wave packets, in tight-binding models fitted to DFT, were run on wide unrelaxed films 4 to 10 nm thick, with a lifetime of 15 fs. Their rise over the bulk's resistivity was the following multiple of this model's for the same finite film: 1.07 to 1.4 for rough Cu(111) and Cu(100), 1.4 to 1.6 for rough Rh(111), 1.6 to 2.4 for rough Mo(100), 0.8 to 0.9 for flat Cu(111), 1.2 to 1.3 for flat Rh(111), and 1.6 to 1.9 for flat Mo(100). On flat Cu(100) they gave a rise of 2 to 4%, where this model gives under 0.5%."], "members": [{"member": "flat and bare", "note": "In this cell the flat bare face is reconstructed, with 4 of its atoms over 0.8 Å from any of the crystal's sites. It may differ in another cell or when warm.", "r²SCAN": 0.432, "PBEsol": 0.422, "LAK": 0.446}, {"member": "one adsorbed O in the cell", "note": "It has one in each 163 Å². In this cell the flat bare face is reconstructed, with 4 of its atoms over 0.8 Å from any of the crystal's sites. It may differ in another cell or when warm.", "r²SCAN": 0.618, "PBEsol": 0.607, "LAK": 0.626}, {"member": "about 8 O atoms on each nm², laid at random and annealed", "note": "In this cell the flat bare face is reconstructed, with 4 of its atoms over 0.8 Å from any of the crystal's sites. It may differ in another cell or when warm.", "r²SCAN": 0.768, "PBEsol": 0.77, "LAK": 0.78}, {"member": "about 16 O atoms on each nm², laid at random and annealed", "note": "In this cell the flat bare face is reconstructed, with 4 of its atoms over 0.8 Å from any of the crystal's sites. It may differ in another cell or when warm. Its two samples' drift_lost differs by 0.12. Its own record has a further doubt.", "r²SCAN": 0.776, "PBEsol": 0.769, "LAK": 0.788}], "agreement": {"margin": 0.02, "all methods": {"on_each_member's_sign": {"agree": 4, "disagree": 0}, "on_each_pair's_order": {"agree": 5, "disagree": 0, "too_close_to_tell": 1}}, "PBEsol against r²SCAN": {"on_each_member's_sign": {"agree": 4, "disagree": 0}, "on_each_pair's_order": {"agree": 5, "disagree": 0, "too_close_to_tell": 1}, "mean_difference": -0.0065, "mean_absolute_difference_as_percent_of_the_mean_size": 1.2, "mean_absolute_difference_in_changes_between_members_as_percent_of_their_mean_size": 3.6}, "LAK against r²SCAN": {"on_each_member's_sign": {"agree": 4, "disagree": 0}, "on_each_pair's_order": {"agree": 5, "disagree": 0, "too_close_to_tell": 1}, "mean_difference": 0.0115, "mean_absolute_difference_as_percent_of_the_mean_size": 1.8, "mean_absolute_difference_in_changes_between_members_as_percent_of_their_mean_size": 1.5}}}]}